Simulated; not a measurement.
{"formula": "HfTaSn", "space_group": "I4/mmm", "property": "Mössbauer parameters", "of": {"nucleus": "119Sn"}, "method": {"name": "r²SCAN", "program": "dft", "known_error": "In our tests its isomer shifts missed 27 measured ones by 0.12 mm/s on average, and its splittings were typically a quarter off, and too large for tin(II)."}, "notes": ["The parameters are for atoms at rest. Velocities are for the γ ray of 23.87 keV. The splitting has the sign of eQVzz, for the excited level's tabulated quadrupole moment Q of −132 mb (Stone, IAEA, INDC(NDS)-0833, 2021).", "The isomer shift is against CaSnO₃ or SnO₂, from the density at the nucleus by a straight line that is fitted to the measured shifts of 27 sites. How well it ranks similar crystals hasn't been tested.", "Spin–orbit coupling is left out, which can move the gradients at and beside Hf, Ta and Sn. In our tests it moved some heavy elements' by next to nothing, and Bi's in Bi₂Se₃ by over half."], "structure": {"cell": {"a": 4.055, "c": 15.171}, "sites": [["Hf", "4e", 0, 0, 0.1679], ["Ta", "4c", 0, 0.5, 0], ["Sn", "4e", 0, 0, 0.3604]], "relaxed_in": "r²SCAN", "starting_structure": "a calculated one from the Alexandria database"}, "values": {"sites": {"Sn": {"isomer_shift_mm_per_s": 1.56, "quadrupole_splitting_mm_per_s": 0.24, "Vzz_1e21_V_per_m2": -2.84, "asymmetry": 0, "Vzz_axis": "along c (towards a neighbouring Hf)"}}}, "ground_state": {"method": "r²SCAN", "program": "dft", "energy_above_hull_meV_per_atom": 11, "magnetic_order": "none"}, "notes_on_the_results": {"notes": ["By Löwdin's projections, Sn's valence shell holds 1.26 s and 3.18 p electrons, of which the p orbital along the axis of Vzz holds 1.11 electrons, and the two across it 1.04 each on average. These counts move charge from anions to cations, so they compare only between sites with like neighbours, and to about 0.03 electron. In our tests an imbalance of under 0.2 electron followed the gradient poorly. In a few test crystals an s electron was worth about +3.6 mm/s of shift, and a p electron −0.4."]}, "run_times": {"this_property": ["r²SCAN single point with electric field gradients (6 atoms, 3,087 k-points): 11 s on 16 vCPUs (AMD EPYC).", "r²SCAN single point with electric field gradients (6 atoms, 1,728 k-points): 22 s on 4 vCPUs (AMD EPYC).", "r²SCAN single point (6 atoms, 800 k-points): 23 s on 4 vCPUs (AMD EPYC).", "Together these used 5.9 vCPU-minutes."]}}